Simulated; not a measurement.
{"formula": "Sr2Au2Zn", "space_group": "Immm", "property": "optical response and colour of a metal", "method": {"name": "r²SCAN", "program": "dft", "known_error": "In our tests on 21 metals, its reflectance near 633 nm missed the measured one by 4 percentage points in the median, but by 19 to 28 in copper, TiN and AuAl₂, and in an earlier test by 38 in VN."}, "notes": ["The spectrum is that of independent particles, without local fields or spin–orbit coupling. The free electrons' damping isn't calculated, but taken as 0.1 eV. The transitions between bands are smeared by 0.1 eV, and their lifetimes, which would smooth peaks and dips, are left out.", "A reflectance is a flat surface's at normal incidence, and the colour is that of its mirror reflection in daylight. They and ε are means over polarisations. The film is free-standing and has that mean ε, and the sunlight is AM1.5G. The sphere is far smaller than the wavelength, and a value for a range is a mean over photon energy.", "r²SCAN puts the filled d bands of Au too high, so any transitions from them begin too low, in a true metal by some tenths of an eV.", "The lowest plasmon is taken as the first energy at which ε₁ rises through zero with an ε₂ under 2, or under 5 if that zero is sharp. The strongest peak of energy loss can lie far higher."], "structure": {"cell": {"a": 4.276, "b": 6.604, "c": 9.284}, "sites": [["Sr", "4i", 0, 0, 0.3023], ["Au", "4g", 0, 0.2492, 0], ["Zn", "2b", 0, 0.5, 0.5]], "relaxed_in": "r²SCAN", "starting_structure": "a calculated one from the Alexandria database"}, "values": {"unscreened_plasma_energy_of_free_electrons_eV": 4.3, "least_unscreened_plasma_energy_over_polarisations_eV": 3.58, "polarisation_of_plasmon_and_onset": "along b", "lowest_plasmon_eV": 4.22, "interband_onset_eV": null, "width_of_clear_window_above_plasmon_eV": 0.0, "reflectance_percent": {"450 nm": 55, "550 nm": 65, "633 nm": 71, "650 nm": 71}, "permittivity_at_633_nm": {"ε1": -14, "ε2": 9.7}, "interband_ε2": {"0.5 eV": 69, "0.75 eV": 45, "1 eV": 34, "1.25 eV": 27, "1.5 eV": 25, "2 eV": 8.7, "3 eV": 4.7, "5 eV": 4.4}, "plasmonic_quality_−ε1/ε2_at_633_nm": 1.4, "colour_CIELAB": {"L*": 85, "a*": 1, "b*": 9, "C*": 10}, "sunlight_absorbed_by_an_opaque_piece_percent": 32, "daylight_through_a_10_nm_film_percent": 45, "width_of_hyperbolic_range_eV": 0.0, "absorption_of_a_small_sphere_in_water_um2_per_um3": {"400 to 700 nm": 31, "700 to 1350 nm": 5.5}, "mean_interband_ε2_from_800_to_2500_nm": 37}, "ground_state": {"method": "r²SCAN", "program": "dft", "energy_above_hull_meV_per_atom": 55, "magnetic_order": "none"}, "notes_on_the_results": {"notes": ["The free electrons' plasma energy is 4.30 eV (4.6 along a, 4.7 along b and 3.6 along c). The plasmon is given for light polarised along b, where the crystal conducts best. With the transitions between bands, the lowest plasmon lies at 4.22 eV, where that polarisation's ε₁ rises through zero and ε₂, with the free electrons' part, is 1.9. By axis, the lowest plasmons are: none under 8 eV (a zero at 4.23 eV is too damped) along a, 4.22 eV along b and none under 8 eV (a zero at 2.47 eV is too damped) along c.", "Up to 8 eV, the mean ε₂ of the transitions between bands has a local peak of 5.6 at 5.5 eV. For light polarised along b, the ε₂ of the transitions between bands is already over 1 at 0.3 eV, the lowest energy that is looked at, so no onset is given. It is over 1 at the plasmon, so no clear window, in which it would stay under 1, opens there.", "At 633 nm, by axis, ε is −19 + 10i along a, −18 + 13i along b and −4.0 + 5.7i along c. Depending on the polarisation, it reflects 82% along a, 78% along b and 53% along c, a contrast of 29 points.", "Between 0.5 and 5 eV, a small sphere of it in water absorbs with its most prominent peak at 3.61 eV, where its cross-section for each volume is 118 μm² per μm³ and ε is −3.2 + 2.3i for the polarisation that absorbs most. The sphere's plasmon needs ε₁ near −3.5 and a small ε₂.", "From 5.06 eV to 5.99 eV, ε₁ is negative for one polarisation and positive for another, and that is the widest of several such stretches. But to count as hyperbolic it has to be larger in size than ε₂ in both, and no such range is 0.05 eV wide. Within that stretch it comes nearest at 5.58 eV, where ε is −1.1 + 4.1i along a, −0.90 + 4.3i along b and 2.2 + 7.9i along c.", "The remaining notes are on the crystal's structure and ground state.", "Another structure of this formula, one from Alexandria in space group C2/m, lies 40 meV per atom below the crystal."]}, "run_times": {"this_property": ["r²SCAN single point with independent-particle optics (5 atoms, 540 k-points, 270-point k-mesh for the optics, 84 bands, k·p interpolation between the k-points): 90 s on 4 vCPUs (Intel Xeon)."]}}